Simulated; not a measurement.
{"formula": "Li2Cd(CO3)2", "space_group": "R-3", "property": "spin–orbit splittings at the band edges", "method": {"name": "r²SCAN with spin–orbit coupling", "program": "dft", "known_error": "In our tests on 11 semiconductors with no atom heavier than tellurium, r²SCAN's split-off energies were typically 5% under the measured ones (in Carrier and Wei, arXiv:cond-mat/0403409), while its gaps are usually too narrow, and its spin splittings have had only one test against measurement (Sakano et al., arXiv:1205.3005)."}, "notes": ["The bands, and so the gap, were made self-consistent with spin–orbit coupling, with no atom moved.", "The crystal has an inversion, which with time reversal keeps every level twofold, so no band's spins are split.", "Coordinates of k are in the reciprocal axes of the conventional cell.", "The remaining notes are on the crystal's structure and ground state.", "The gap in r²SCAN+rVV10 is typically 20 to 30% too narrow, by our tests."], "structure": {"cell": {"a": 4.791, "c": 16.693}, "sites": [["Li", "6c", 0, 0, 0.2009], ["Cd", "3a", 0, 0, 0], ["C", "6c", 0, 0, 0.4181], ["O", "18f", 0.0024, 0.2699, 0.4189]], "relaxed_in": "r²SCAN+rVV10", "starting_structure": "a calculated one, made by putting other elements into a structure from the Materials Project or the Crystallography Open Database and relaxing it with the learned potential PET-OMat"}, "values": {"r²SCAN_gap_without_the_coupling_eV": 3.95, "r²SCAN_gap_with_the_coupling_eV": 3.95, "valence_top_at": "zone-boundary point k = (0, 0.5, 1)", "conduction_bottom_at": "Γ", "valence_spin_splitting_meV": 0, "valence_spin_splitting_coefficient_α_eV_Å": 0, "conduction_spin_splitting_meV": 0, "conduction_spin_splitting_coefficient_α_eV_Å": 0}, "ground_state": {"method": "r²SCAN+rVV10", "program": "dft", "energy_above_hull_meV_per_atom": 30, "magnetic_order": "none"}, "notes_on_the_results": {"notes": ["Without the coupling, neither edge is a threefold level that lies clear of the other bands, so no split-off energy is given."]}, "run_times": {"this_property": ["r²SCAN single point, 2 runs (11 atoms): 9 s (81 k-points) and 19 s (432 k-points) on 4 vCPUs (Intel Xeon).", "r²SCAN single point with band energies, 2 runs (11 atoms, 81 k-points): 9 s (bands at 31 k-points) and 16 s (bands at 138 k-points) on 4 vCPUs (Intel Xeon).", "r²SCAN+SOC single point with band energies (11 atoms, 81 k-points, with a search for the band edges over many further k-points): 10 s on 16 vCPUs (Intel Xeon).", "Together these used 6.2 vCPU-minutes."]}}